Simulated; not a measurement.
{"formula": "Co3Ge", "space_group": "Cmcm", "property": "electric field gradients and quadrupole couplings", "method": {"name": "r²SCAN", "program": "dft", "known_error": "In our tests on 74 crystals, none a known magnet or with a U, 83 quadrupole couplings lay typically 10% from the measured ones, but small ones can be far off, and in four salts with nearly degenerate d orbitals Fe's Mössbauer splittings were mostly 1.6 to 3 times too large."}, "notes": ["The gradients are for atoms at rest. Vzz is the tensor's principal value of largest size. A coupling is the size of eQVzz/h, for the isotope's tabulated quadrupole moment Q (Stone, IAEA, INDC(NDS)-0833, 2021). A site's number counts its element's sites in the structure's order.", "The gradients are those of the magnetic state, whose order, uneven filling of the orbitals or slight distortion can give a site a gradient or an asymmetry that the structure's symmetry forbids. Where it makes a site's atoms differ, the largest is given. An NQR line leaves out the hyperfine field of that order, which would split it.", "The remaining notes are on the crystal's structure and ground state.", "r²SCAN puts the magnetic metals Cr, Fe and Co too low in energy beside many of their compounds, so one that has been made can seem unstable, most of all where that element is among its competing phases.", "r²SCAN can give a metal moments that are too large, or that the real one lacks, and can choose the wrong order."], "caution": "Some of these results are doubtful; see the notes after them.", "values": {"sites": {"Co1": {"Vzz_1e21_V_per_m2": 3.5, "asymmetry": 0.2, "Vzz_axis": "along a", "isotope": "59Co", "quadrupole_coupling_size_MHz": 35.6, "highest_NQR_line_MHz": 7.59}, "Co2": {"Vzz_1e21_V_per_m2": -2.05, "asymmetry": 0.95, "Vzz_axis": "along c", "isotope": "59Co", "quadrupole_coupling_size_MHz": 20.8, "highest_NQR_line_MHz": 4.02}, "Ge": {"Vzz_1e21_V_per_m2": 5.41, "asymmetry": 0.5, "isotope": "73Ge", "quadrupole_coupling_size_MHz": 25.6, "highest_NQR_line_MHz": 4.18}}}, "structure": {"cell": {"a": 6.019, "b": 7.812, "c": 3.842}, "sites": [["Co", "4c", 0, 0.1068, 0.25], ["Co", "8g", 0.2311, 0.3816, 0.25], ["Ge", "4c", 0, 0.6532, 0.25]], "relaxed_in": "r²SCAN", "starting_structure": "a calculated one from the Open Quantum Materials Database"}, "ground_state": {"method": "r²SCAN", "program": "dft", "energy_above_hull_meV_per_atom": 60, "magnetic_order": "ferromagnetic"}, "notes_on_the_results": {"notes": ["By Löwdin's projections, Co1's d orbitals hold 7.71 electrons, and dxy + dx²−y² − (dxz + dyz)/2 − dz² is +0.09, with z along the axis of Vzz; Co2's d orbitals hold 7.94 electrons, and dxy + dx²−y² − (dxz + dyz)/2 − dz² is −0.07, with z along the axis of Vzz. These counts move charge from anions to cations, so they compare only between sites with like neighbours, and to about 0.03 electron. A positive imbalance makes Vzz more positive, but uneven p orbitals, which aren't counted, often outweigh it.", "At Ge, a coarser mesh of k-points may change the gradient by up to a quarter, or by 0.04 × 10²¹ V/m² where it is small.", "Where the asymmetry is near 1, Vzz's sign and axis say little.", "The remaining notes are on the crystal's structure and ground state.", "Another structure of this formula, one built by analogy with a form of Fe₃Ge, in space group Fm-3m, lies 25 meV per atom below the crystal."]}, "run_times": {"this_property": ["r²SCAN single point with electric field gradients, 2 runs (8 atoms, spin-polarised): 58 s (2,016 k-points) and 1.9 min (4,312 k-points) on 16 vCPUs (AMD EPYC).", "r²SCAN single point (8 atoms, 1,000 k-points, spin-polarised): 36 s on 16 vCPUs (AMD EPYC).", "Together these used 56 vCPU-minutes."]}}